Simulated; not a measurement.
{"formula": "GaAs", "space_group": "P6_3mc", "property": "quasiparticle band gap", "method": {"name": "G₀W₀ from r²SCAN, without phonons or spin–orbit coupling, but for the values that name the coupling", "program": "dft", "known_error": "In our tests on 44 semiconductors without heavy atoms, none an oxide, G₀W₀ from r²SCAN missed the measured band gap by 0.15 eV on average, and was more often too wide."}, "notes": ["For the gap with spin–orbit coupling, each band edge is moved as the coupling moves it in r²SCAN.", "The DFT code gives the quasiparticle levels, and our own scripts extrapolate them in plane waves and k-points and interpolate them onto a denser mesh of k-points."], "structure": {"cell": {"a": 3.994, "c": 6.587}, "sites": [["Ga", "2b", "1/3", "2/3", 0], ["As", "2b", "1/3", "2/3", 0.3739]], "relaxed_in": "r²SCAN", "starting_structure": "a calculated one from the Open Quantum Materials Database"}, "values": {"band_gap_eV": 1.45, "gap_type": "direct", "valence_top_at": "Γ", "conduction_bottom_at": "Γ", "least_direct_gap_eV": 1.45, "numerical_error_eV": 0.06, "quasiparticle_weight_at_valence_top": 0.78, "quasiparticle_weight_at_conduction_bottom": 0.79, "gap_between_the_same_states_in_r²SCAN_eV": 0.96, "gap_between_the_same_states_with_bare_exchange_eV": 6.0, "band_gap_with_spin_orbit_eV": 1.35, "least_direct_gap_with_spin_orbit_eV": 1.35}, "measured": ["Measured on GaAs (phase not stated): band gap 1.42 eV (298 K, direct, high purity).", "Measured on GaAs (zincblende, F-43m): band gap 1.43 eV.", "Measured on GaAs (F-43m): band gap 1.35 eV (direct).", "Measured on GaAs (F-43m): band gap 1.4 eV (300 K).", "Measured on GaAs (cubic, F-43m): band gap 1.42 eV (direct).", "Measured on GaAs (cubic, F-43m): band gap 1.4 eV (298 K)."], "ground_state": {"method": "r²SCAN", "program": "dft", "energy_above_hull_meV_per_atom": 11, "band_gap_eV": 0.97, "magnetic_order": "none"}, "notes_on_the_results": {"notes": ["On 245 k-points, with the screening and the empty bands cut off at 100 eV, G₀W₀'s gap is an unconverged 1.56 eV. Extrapolating the mesh, from 144 and 245 points, changes that by +0.03 eV. Extrapolating the basis, by runs with harder PAW files and cutoffs of up to 400 eV on a coarser mesh, and by a remainder that is fitted to higher cutoffs in small cells, changes it by −0.13 eV. The numerical error is about ±0.06 eV, mostly from the basis.", "The remaining notes are on the crystal's structure and ground state.", "The crystal lies 11 meV per atom above another structure of this formula, a measured one (COD 9008845) in space group F-43m."]}, "run_times": {"this_property": ["G₀W₀@r²SCAN quasiparticle energies with their ground state, 5 runs (4 atoms): from 3 s (2×2×2 k-mesh, 235 bands, 100 eV screening cutoff) to 45 s (2×2×2 k-mesh, 1,689 bands, 400 eV screening cutoff) on 4 vCPUs (AMD EPYC), summing to 1.8 min.", "G₀W₀@r²SCAN quasiparticle energies with their ground state (4 atoms, 245 k-points, 235 bands, 100 eV screening cutoff): 19 s on 16 vCPUs (AMD EPYC).", "r²SCAN single point with band energies (4 atoms, 320 k-points, bands at 38 k-points): 8 s on 4 vCPUs (AMD EPYC).", "r²SCAN+SOC single point with band energies (4 atoms, 196 k-points, with a search for the band edges over many further k-points): 10 s on 4 vCPUs (Intel Xeon 6975P-C).", "Together these used 13 vCPU-minutes."]}}